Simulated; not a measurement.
{"material": "Fm-3m Au(100) on P4/mmm MnPt(001)", "family": "joints between two conductors", "design": {"substrate": "MnPt", "film": "Au", "fit": 1}, "method": "One abrupt interface between two stoichiometric slabs in vacuum, at 0 K, with the film strained to the substrate. Indices are on the axes of each space group's standard setting. Each crystal was relaxed beforehand in r²SCAN+rVV10 in VASP. The learned potential PET-MAD ranked its faces and endings, and with D3 chose the arrangement, and but for magnetic metals and some other magnets set the film's thinning and inner displacements and each slab's far face, which DFT holds as they are. r²SCAN+rVV10 in our DFT code (PAW, 480 eV, dipole correction) relaxed up to 6 Å on each side of the interface, and the same atoms of each slab alone, for up to three pairs of endings. The values are those of the pair with the highest work of separation less the cost of its two cuts, which is the potential's less what the bare slabs gain in DFT.", "check_against_measurements": {"summary": "The works were compared with published values for 30 pairs. The 6 pairs of solid elements, whose values rest on estimated surface energies, were 0.27 J/m² off (root mean square), but the 24 of a metal on a carbide, nitride or boride, mostly measured as liquid drops and then raised by 28% (the median by which the solid metals' calculated surface energies exceed their liquids' measured surface tensions), were 1.3 J/m² too high on average, and their differences hardly beat predicting none (1.15 against 1.26 J/m²). The work functions of 41 faces, nearly all of elements, were 0.31 eV off, and 0.11 eV too low on average. Works between other compounds, and the distance, are unchecked. About a fifth of the library was added after this comparison: most of its magnets, ordered alloys and semimetals, every crystal of over 24 atoms, and those with Pr, Nd or a noble gas.", "properties": {"work of separation": {"bar": "missed, with an error in a change of 1.18 J/m², against a bar of 0.45 and 1.44 for predicting no change", "least_change_taken_as_resolved": "1.45 J/m²"}, "contact potential": {"bar": "missed, with an error in a change of 0.41 eV, against a bar of 0.30 and 0.82 for predicting no change", "least_change_taken_as_resolved": "0.45 eV"}}}, "warnings": ["r²SCAN often makes a magnetic metal's moments too large, as it may MnPt's.", "Nothing tests how far the two crystals would react in time, or whether this interface could be grown. Other faces, endings or oxygen contents can give very different values."], "substrate": {"formula": "MnPt", "space_group": "P4/mmm", "lattice_lengths_A": [2.826, 2.826, 3.649], "face": "(001)", "cells_in_the_ending": 1, "outer_planes_before_relaxing": "Mn₂, Pt₂ at 1.8 Å", "on_the_relaxed_bare_face": "each element's outermost atom lies at a depth of 0.0 Å for Mn and 1.8 Å for Pt", "bare_work_function_eV": 4.49}, "film": {"formula": "Au", "space_group": "Fm-3m", "lattice_lengths_A": [4.112, 4.112, 4.112], "face": "(100)", "cells_in_the_ending": 1, "outer_planes_before_relaxing": "Au, Au at 2.1 Å", "note": "The lattice lengths are the unstrained crystal's, and the bare levels the strained film's.", "bare_work_function_eV": 5.14}, "fit": "2 cells of Au(100) on 1 of MnPt(001), with [010] along [110], in 16.0 Å² and 28 atoms; the film is strained by −2.8% and −2.8% in the plane and +4.3% along its normal", "values": {"work_of_separation_J_per_m2": 3.86, "shortest_distance_across_A": 2.76, "contact_potential_eV": 0.66}, "standard_errors": {}, "definitions": {"work_of_separation_J_per_m2": "The energy to part the interface into two relaxed slabs, with the film still strained.", "shortest_distance_across_A": "The shortest distance between an atom of the substrate and one of the film.", "contact_potential_eV": "The film's work function less the substrate's, on the bare faces that join."}, "search": ["the learned potential PET-MAD, with D3's dispersion, relaxed 32 placings of 2 pairs of endings, and has a work of separation of 5.46 J/m² for this one", "MnPt ends, before relaxing and in one cell of its face, in Mn₂, Pt₂ at 1.8 Å", "the potential has no spin, and was given V in place of Mn", "in the search, magnetic MnPt kept its bulk's structure throughout"], "other_endings": [], "bonding": "shortest distance across 2.76 Å (Au–Mn, the film's atom first); contacts within 1.17 times their covalent radii and 0.7 Å of both atoms' shortest: Au–Mn 50.1 per nm² at 2.76 Å", "magnetism": ["bulk MnPt is antiferromagnetic, with 4.0 µB on Mn, which came lowest from 6 collinear starts in VASP's r²SCAN before it was relaxed, by 72 meV for each magnetic atom; longer and non-collinear orders weren't tried, and the real crystal's may differ", "in our DFT code's spheres, which differ from VASP's, its magnetic atoms nearest the interface have 4.0 µB on Mn, against 4.2 µB on Mn at the bare face; inside the slab they have 4.0 µB on Mn", "MnPt's cells are counted as magnetic ones, and its slab's moments needn't cancel", "with spins started as in the bulk, the joined cell has 0.0 µB, and its parts 0.0"], "moments_of_the_structures_atoms_bohr_magnetons": [0.0, 0.0, 4.02, -4.02, 0.0, 0.0, 4.04, -4.04, 0.0, 0.0, 4.02, -4.02, 0.0, 0.0, 4.04, -4.04, 0.01, -0.0, 0.01, 0.0, -0.01, -0.0, -0.01, -0.0, -0.01, -0.0, 0.01, -0.0], "structure": {"cell_A": [[3.996, 0.0, 0.0], [0.0, 3.996, 0.0], [0.0, 0.0, 40.32]], "symbols": "Pt Pt Mn Mn Pt Pt Mn Mn Pt Pt Mn Mn Pt Pt Mn Mn Au Au Au Au Au Au Au Au Au Au Au Au", "substrate_atoms": 16, "positions_from_the_learned_potential_A": [[2.0, 0.0, 7.44], [0.0, 2.0, 7.44], [0.0, 0.0, 9.26], [2.0, 2.0, 9.26], [2.0, 0.0, 11.09], [0.0, 2.0, 11.09], [0.0, 0.0, 12.91], [2.0, 2.0, 12.91], [2.0, 0.0, 14.74], [0.0, 2.0, 14.74], [0.0, 0.0, 16.56], [2.0, 2.0, 16.56], [2.0, 0.0, 18.39], [0.0, 2.0, 18.39], [0.0, 0.0, 20.21], [2.0, 2.0, 20.21], [0.01, 3.99, 32.88], [0.01, 1.99, 30.73], [0.01, 3.99, 28.57], [0.01, 1.99, 26.43], [0.01, 0.0, 24.28], [4.0, 2.0, 22.09], [2.0, 1.99, 32.88], [2.0, 3.99, 30.73], [2.01, 1.99, 28.57], [2.01, 3.99, 26.43], [2.0, 2.0, 24.28], [2.0, 0.0, 22.09]], "relaxed_positions_A": [[2.0, 0.0, 7.44], [0.0, 2.0, 7.44], [0.0, 0.0, 9.26], [2.0, 2.0, 9.26], [2.0, 0.0, 11.09], [0.0, 2.0, 11.09], [0.0, 0.0, 12.91], [2.0, 2.0, 12.91], [2.0, 0.0, 14.74], [0.0, 2.0, 14.74], [0.0, 0.0, 16.55], [2.0, 2.0, 16.55], [2.0, 0.0, 18.39], [0.0, 2.0, 18.39], [0.0, 0.0, 20.2], [2.0, 2.0, 20.2], [0.01, 3.99, 32.9], [0.01, 1.99, 30.75], [0.01, 3.99, 28.59], [0.01, 1.99, 26.43], [0.01, -0.0, 24.28], [4.0, 2.0, 22.1], [2.0, 1.99, 32.9], [2.0, 3.99, 30.75], [2.01, 2.0, 28.59], [2.01, 3.99, 26.43], [2.0, 2.0, 24.28], [2.0, 0.0, 22.1]], "largest_force_eV_per_A": 0.026}, "run_times": ["structure search with the learned potential PET-MAD and D3 (28 atoms): 71 s on 16 vCPUs (AMD EPYC).", "r²SCAN+rVV10 relaxation of a slab in our DFT code, 3 runs (12 to 28 atoms): 30 to 112 s each on 16 vCPUs (Intel Xeon).", "r²SCAN+rVV10 single point of a slab in our DFT code, 3 runs (12 to 28 atoms): 10 to 125 s each on 16 vCPUs (AMD EPYC)."]}